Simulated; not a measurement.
{"film": "amorphous In–Ga–Zn oxide (In:Ga:Zn = 2:1:1)", "defect": "one H in an oxygen vacancy", "series": "Single H atoms in oxygen vacancies in amorphous In–Ga–Zn oxide (In:Ga:Zn = 2:1:1), from site to site", "method": "Plane-wave PAW DFT in our DFT code, at the one k-point (¼, ¼, ¼) and at the film's own fixed lattice. r²SCAN found the structures, with the middle of a smooth cutoff at 330 eV in the searches and then at 540 eV. HSE06, DD-PBE0 and HISS are single points at those structures, at 510 eV. DD-PBE0 has 1/ε∞ = 0.267 of exact exchange, by the film's calculated ε∞, and HISS is a double range-separated hybrid. An even number of electrons was relaxed without spin, and then tested for a lower magnetic state in r²SCAN, but in the hybrids only at saddles with a narrow gap. \"HSE06, relaxed\" is no single point, but has each structure converged again in HSE06. At each charge DFT relaxed starting structures about the site, and for a full shell that stayed there a learned potential proposed more. The lowest form at the site was taken, which needn't be the lowest in the cell. Where hops were searched, it then settled, step by step, into any lower minimum that it reaches with its electrons kept, either over less than 0.2 eV or, if that minimum is no hop away, by a way no higher than its lowest hop. Values are for the settled form unless they say otherwise. Only forms with the H on metal were searched, and a hydroxyl beside trapped electrons may lie lower. Further electrons count as the defect's if a metal within 4.2 Å of the H has a good share of them, so their trap may be a new bond beside it. Some starts at −1 moved metals or an O by 1 to 3 Å to make room for one, and how fast such a form arises is unknown. The learned potential followed up only the first round of those starts, and only where that gave a new or lower form. A formation energy has the Fermi level at the conduction edge, counts O from ½O₂ and H from ½H₂ at rest, and has Kumagai and Oba's correction for a charge's images. A level (q/q′) is the Fermi level at which those charges tie. Levels are counted from the same method's conduction edge in the perfect cell, with its atoms at rest, so a negative one is in the gap and a positive one in the band. That edge is at Γ, from a 2×2×2 mesh. Electrons that spread over more than a quarter of the atoms are the band's, and give no value. Atoms' shares and charges, lengths and harmonic wavenumbers are r²SCAN's. A free energy adds the ideal gas and three modes for each atom that comes or goes, and no other change in the film's vibrations or edges. To see whether the glass itself had relaxed, each full shell's form was undone, with any missing O put back in the best of up to 25 holes. A form one hop away wasn't, and may include such a gain. It's the end of one of the lowest few hops, and others may end lower. In, Ga and Zn count as bonded to O within 2.65, 2.35 and 2.5 Å, and to H within 2.45, 2.2 and 2.25. A bond to O is broken or made if it passes that by 0.15 Å on both sides. Coordinates are in Å from the O, the vacant site, the H or the middle of two H.", "film's_making": "The film is modelled by 8 cubic, periodic and stoichiometric cells of 171 atoms, with no surface and no hydrogen of their own. A learned potential cooled each from a melt, at 10 K/ps from 1,900 to 700 K, at no pressure. r²SCAN relaxed the cells to zero pressure, though a cube keeps a shear stress of about 1 GPa, and aged them: it put a vacancy (neutral, and +2) or a proton at each O, or a hydride beside each metal atom, relaxed, undid that and relaxed again, and kept any form that was over 0.04 eV lower with no O–O or metal–metal bond. A wider search can still find lower ones. A sputtered or ALD film isn't made so, and its structure may differ.", "known_errors": "At 34 sites r²SCAN's search was repeated with twice the effort and another seed. Of their 60 forms, 49 kept their energy within 0.05 eV. Seven came out lower, by up to 0.4 eV (about 30% of r²SCAN's gap), and four higher, by up to 0.75. Forms in five compositions were relaxed again in cells eight times as large, in r²SCAN at the lower cutoff and with no new search. Some bare vacancies then gave their electrons to the band, and fell by 0.4 to 1.5 eV (30% of r²SCAN's gap or more), so the small cell can hold forms that a film wouldn't. They were all three neutral ones whose filled level lay within 0.3 eV of the conduction edge, three of 13 from there to 0.7, and seven of nine at +1 within 0.6, but none of 13 deeper forms. With electrons kept at the defect, 39 levels moved by 0.05 eV (root mean square; 4% of that gap), and 81 formation energies by 0.06, but 20 others, in which more than five atoms move over 0.5 Å, by 0.18 (15%). At the same structures, 16 r²SCAN levels differed in VASP by 0.04 eV, and 40 formation energies by 0.07 (root mean squares; 3 and 5% of the gap). From each method's conduction edge, 29 levels lay on average 0.57 eV higher in r²SCAN than in the RPA with G₀W₀'s edge, and 0.40 higher in HSE06 (19 and 14% of G₀W₀'s gap). DD-PBE0's and HISS's differed from the RPA's by 2 and 5% of it (root mean squares), though their gaps are 17% wider. Those tests were made before starts that rearrange the film were added at −1. With about twice the starts, that form's energy then stayed within 0.05 eV at 11 of 16 sites, fell at two, by up to 0.7 eV (about half of r²SCAN's gap), and rose at three, by up to 0.5. In cells eight times as large, 20 forms with two electrons trapped beside one H were relaxed again too. Five of the nine whose filled level lay over r²SCAN's conduction edge or within 0.3 eV of it gave them to the band, but none of 11 deeper ones. With their electrons kept, their levels moved by 0.05 eV (root mean square; 3% of r²SCAN's gap). ", "lab_check": "We found no measured thermodynamic level or formation energy of this defect in an amorphous film, so those and their trends with composition are unchecked. In crystalline ZnO, r²SCAN makes H on an O site a shallow donor, as is observed. Five of hydrogen's harmonic wavenumbers in crystalline ZnO and In₂O₃ were 5.3% from measured ones in r²SCAN (root mean square, with the stretches' anharmonicity taken out), which just misses our bar of 5%. This defect's two were 8% low and 5% high. HSE06's gap of amorphous InGaZnO₄ is 21% under measured ones, and DD-PBE0's and HISS's are 8 to 9% over.", "cell": {"atoms": "In36 Ga18 Zn18 O99", "side_Å": 13.0, "film's_density_g/cm³": 6.1}, "site": "cell 6, site 140 (InGaZn), an O that was chosen at random, apart from its cell's others", "that_O_in_the_perfect_film": {"its_metals_(and_how_many_O_each_has)": "Ga at 1.80 Å (4 O), Zn at 2.07 Å (5 O), In at 2.12 Å (5 O)", "Bader_charge_e": -1.29, "electron's_potential_energy_over_the_mean_at_O_eV": 0.2, "atoms_within_3.5_Å_xyz": "O 0.00 0.00 0.00; Ga 1.04 0.41 -1.41; Zn -2.02 0.14 -0.42; In 1.13 0.11 1.79; O -2.02 -1.72 -1.03; O -0.52 0.75 2.89; O 0.65 -0.82 -2.85; O 2.59 1.34 0.90; O 0.86 2.16 -1.98; O -2.88 0.71 1.29; O -2.21 2.06 -1.15; O 2.85 0.00 -1.69; Ga -1.38 -3.07 0.06; O 1.99 -1.65 2.31; O -0.23 -3.16 1.48"}, "cell's_gap_eV": {"r²SCAN": 1.04, "HSE06": 2.12, "DD-PBE0": 2.97, "HISS": 3.05, "HSE06, relaxed": 2.19}, "calculated_static_permittivity_in_the_correction": 13.8, "charges": [{"charge": "+1", "starting_structures": "24", "hydrogen_is": "H on metal", "hydrogen": [{"nearest_O_Å": 2.818, "its_metals": "Ga at 1.60 Å (3 O), In at 2.21 Å (4 O)", "Bader_charge_e": -0.43}], "from_the_chosen_site_Å": 0.35, "film's_change": {"furthest_move": "Zn by 0.53 Å", "move_over_0.5_Å": "1 Zn"}, "atoms_within_3.5_Å_xyz": "H 0.00 0.00 0.00; Ga 0.76 0.50 -1.31; In 0.96 0.31 1.97; O 2.22 1.51 0.87; O 0.33 -0.69 -2.77; Zn -2.86 0.31 -0.51; O -2.34 -1.49 -0.97; O 0.51 2.22 -1.88; O 2.55 0.12 -1.66; O -0.82 0.93 2.83; O 1.70 -1.51 2.35; O -0.55 -2.94 1.50; Ga -1.72 -2.90 0.09", "H's_wavenumbers_cm⁻¹": [1711, 807, 570], "formation_energy_eV": {"r²SCAN": 2.8, "HSE06": 2.83, "DD-PBE0": 3.21, "HISS": 3.39, "HSE06, relaxed": 2.88}, "of_which_the_images'_correction_in_r²SCAN_eV": 0.11, "to_add_for_a_free_energy_eV": {"for its O, against 0.2 bar of O₂": {"100 °C": -0.38}, "for its H, against 0.05 bar of H₂": {"100 °C": 0.31, "250 °C": 0.42}, "note": "Those two gases can't be in equilibrium together. In H₂, water sets a far lower potential for O, which wasn't calculated."}}, {"charge": "0", "starting_structures": "8, of which 7 gave electrons to the conduction band", "hydrogen_is": "H on metal", "hydrogen": [{"nearest_O_Å": 2.59, "its_metals": "Zn at 1.68 Å (3 O), Zn at 1.77 Å (3 O), In at 2.44 Å (4 O)", "Bader_charge_e": -0.47}], "trapped_electrons": {"of_the_highest_filled_level": "Ga with 3 O has 34% (and gains 0.56 e), In with 4 O has 6% (and gains 0.16 e)", "closest_of_those_metals": "Ga–In at 3.19 Å, against 3.21 in the perfect film"}, "from_the_chosen_site_Å": 2.05, "film's_change": {"furthest_move": "Zn by 0.85 Å", "move_over_0.5_Å": "2 Zn", "bonds_broken": "1 Zn–O"}, "trapped_electrons'_Kohn–Sham_level_eV": {"r²SCAN": -0.47, "HSE06": -1.04, "DD-PBE0": -1.84, "HISS": -1.71, "HSE06, relaxed": -0.74}, "formation_energy_eV": {"r²SCAN": 4.89, "HSE06": 4.83, "DD-PBE0": 4.86, "HISS": 5.18, "HSE06, relaxed": 4.84}}, {"charge": "−1", "starting_structures": "66, of which 41 gave electrons to the conduction band, 2 trapped their charge elsewhere in the film and 1 went to another place or bonding", "hydrogen_is": "H on metal", "hydrogen": [{"nearest_O_Å": 2.669, "its_metals": "Zn at 1.64 Å (3 O), Zn at 1.73 Å (3 O)", "Bader_charge_e": -0.47}], "trapped_electrons": {"of_the_highest_filled_level": "Ga with 3 O has 21% (and gains 0.75 e), In with 3 O has 12% (and gains 0.47 e)", "closest_of_those_metals": "Ga–In at 2.66 Å, against 3.21 in the perfect film"}, "from_the_chosen_site_Å": 2.28, "film's_change": {"furthest_move": "Zn by 0.88 Å", "move_over_0.5_Å": "2 Zn", "bonds_broken": "1 In–O and 1 Zn–O"}, "atoms_within_3.5_Å_xyz": "H 0.00 0.00 0.00; Zn -1.63 0.23 -0.04; Zn 1.53 0.76 0.25; In 0.98 -2.18 0.68; O -1.62 2.10 0.29; O 1.08 1.34 2.10; O -0.47 -1.63 2.16; O 2.61 -0.80 0.35; O 0.70 -0.19 -2.68; Ga 0.89 -1.90 -1.96; O 1.43 2.46 -0.69; O -2.32 -0.12 -1.90; O -2.78 -1.24 0.57; In -0.65 2.55 2.00", "H's_wavenumbers_cm⁻¹": [1691, 874, 598], "trapped_electrons'_Kohn–Sham_level_eV": {"r²SCAN": -0.5, "HSE06": -1.15, "DD-PBE0": -1.94, "HISS": -1.76, "HSE06, relaxed": -1.19}, "formation_energy_eV": {"r²SCAN": 4.85, "HSE06": 4.55, "DD-PBE0": 4.21, "HISS": 4.52, "HSE06, relaxed": 4.51}, "of_which_the_images'_correction_in_r²SCAN_eV": 0.11, "to_add_for_a_free_energy_eV": {"for its O, against 0.2 bar of O₂": {"100 °C": -0.38}, "for its H, against 0.05 bar of H₂": {"100 °C": 0.31}, "note": "Those two gases can't be in equilibrium together. In H₂, water sets a far lower potential for O, which wasn't calculated."}}], "level_(+1/−1)_from_the_conduction_edge_eV": {"r²SCAN": 1.03, "HSE06": 0.86, "DD-PBE0": 0.5, "HISS": 0.57, "HSE06, relaxed": 0.81}, "stable_charge_at_the_conduction_edge,_before_any_hop": {"r²SCAN": "+1", "HSE06": "+1", "DD-PBE0": "+1", "HISS": "+1", "HSE06, relaxed": "+1"}, "those_methods_agree_on_it": true, "formation_energy_of_this_site's_vacancy_with_no_H,_before_any_settling_elsewhere,_by_charge_eV": {"+2": {"r²SCAN": 3.48, "HSE06": 3.82, "DD-PBE0": 4.61, "HISS": 5.17, "HSE06, relaxed": 3.9}, "0": {"r²SCAN": 3.34, "HSE06": 3.16, "DD-PBE0": 3.19, "HISS": 3.52, "HSE06, relaxed": 3.16}}, "energy_of_filling_it_from_H₂,_for_each_H,_with_electrons_at_the_conduction_edge_eV": {"from charge 0 to +1": {"r²SCAN": -0.54, "HSE06": -0.33, "DD-PBE0": 0.01, "HISS": -0.13, "HSE06, relaxed": -0.28}, "from charge +2 to +1": {"r²SCAN": -0.68, "HSE06": -0.98, "DD-PBE0": -1.41, "HISS": -1.78, "HSE06, relaxed": -1.01}}, "notes": ["At charge 0, in r²SCAN, the highest filled level lies over the conduction edge or within 0.6 eV of it, so in a larger cell the band may take its electrons."], "note_on_the_runs": "A run of rough relaxations has up to four, with the time of all and the steps of the longest.", "run_times": ["rough r²SCAN relaxations of a search, in our DFT code, 12 runs (171 atoms): 40 to 544 s each on 8 vCPUs (AMD EPYC).", "relaxations with a learned potential, and not DFT, 2 runs (171 atoms): 6 to 7 s each on one shared H100.", "rough r²SCAN relaxations of a search, in our DFT code, 25 runs (171 atoms): 90 to 2,675 s each on 4 vCPUs (AMD EPYC, Intel Xeon).", "r²SCAN relaxation and single point, in our DFT code, 4 runs (171 atoms): 221 to 464 s each on 8 vCPUs (AMD EPYC).", "single points in HSE06, DD-PBE0, HISS, with the search for lower states, in our DFT code, 2 runs (171 atoms): 41 to 55 s each on one H200.", "HSE06 relaxation and single point, in our DFT code, 2 runs (171 atoms): 22 to 26 s each on one H200.", "r²SCAN force constants by finite differences, in our DFT code, 3 runs (171 atoms): 246 to 713 s each on 8 vCPUs (AMD EPYC, Intel Xeon).", "single points in HSE06, DD-PBE0, HISS, with the search for lower states, in our DFT code, 2 runs (171 atoms): 43 to 105 s each on one H100.", "HSE06 relaxation and single point, in our DFT code, 2 runs (171 atoms): 25 to 58 s each on one H100.", "the molecule O₂ in each method, in our DFT code (2 atoms): 291 s on 8 vCPUs (AMD EPYC).", "the molecule H₂ in each method, in our DFT code (2 atoms): 179 s on 8 vCPUs (AMD EPYC).", "single points in r²SCAN, HSE06, DD-PBE0, HISS, with the search for lower states, in our DFT code (171 atoms): 135 s on one H200.", "single points in HSE06, with the search for lower states, in our DFT code (171 atoms): 36 s on one H200."]}